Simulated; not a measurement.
{"film": "amorphous Ga₂O₃", "guest": "Be", "method": "Plane-wave PAW DFT in our DFT code, at Γ, in fixed periodic cells with one added atom of the guest. Many starts were proposed by a learned potential, and r²SCAN found every structure here, with a cutoff of 330 eV, coarse grids and a held total spin. Energies are single points at those structures, with a free spin and the program's search for lower electronic states, in r²SCAN, r²SCAN+rVV10 and PBEsol at 570 eV, and in HSE06 and DD-PBE0 at 510 eV. (The cutoffs are smooth, and the program's warnings quote their upper ends, 10% higher.) Another method may prefer another site, spin or path than r²SCAN's. DD-PBE0 is PBE0 with 1/ε∞ of exact exchange, here 0.29. A full shell with a wide gap was tested for a magnetic state only in r²SCAN. There is no spin–orbit coupling, and no thermal or zero-point term. A cell's highest filled and lowest empty Kohn–Sham levels are given where they lie at the guest, shifted for its images, which can put them outside the gap.", "cells": "The film is modelled by 6 periodic cells, with no surface, which were chosen from 8 for a low energy and a wide gap. First the learned potential PET-MAD-S 1.6 quenched them from the melt at a median rate of about 50 K/ps, with springs to keep hot anions from pairing. r²SCAN, in an earlier build of our DFT code, then aged each by keeping whichever of over 100 local disturbances lowered it, and r²SCAN+rVV10 relaxed it to zero stress. This record uses 2 of them.", "check_against_measurements": "We found no measured energy of solution or charge level to check these against. Ten ions' bonds in silica, two silicate glasses and As₂Se₃ were a mean of 3.7% from those in X-ray absorption, and mostly too long, which missed our mark of 3%. The measured ions have compensating charges nearby, which these lack, and six are in a glass of another composition.", "known_errors": "Cells scatter by a median 0.14 eV, and in 10 trials another seed's first search moved the stablest energy by a mean of 0.15 eV (each about 6% of a typical one), and at worst by 0.65 eV. In cells four times as large, 9 energies at charge +1 moved by a mean of 0.02 eV (about 1%), 16 at +2 by 0.10 eV (2%), and 10 at higher charges by 0.25 eV (5%), and at worst by 0.53 eV. About a tenth of charged sites have a potential that is centred away from the guest, and can be further off. VASP's r²SCAN, at the same structures, differed from 21 energies of solution by a mean of 0.04 eV (1.5%). A search twice as hard found a site over 0.1 eV lower for 16 of 81 charges, and ended that much higher for 3. Real films have rarer and deeper sites, and other defects, than a few small cells do, and their density may differ.", "film_alone": {"atoms_in_a_cell": {"Ga": 42, "O": 63}, "density_g_per_cm3": 5.33, "r²SCAN_permittivity_at_Γ_as_a_median_of_three_cells": {"static": 11.27, "optical": 3.47}, "gap_at_Γ_eV": {"r²SCAN": 2.6, "r²SCAN+rVV10": 2.55, "PBEsol": 1.95, "HSE06": 3.78, "DD-PBE0": 4.93}}, "definitions": "An energy of solution is that of moving one atom from its own crystal (hcp Be, relaxed in each semilocal method on a dense mesh), or from the vacuum, to the lowest site found in a cell. Any electrons go to or from the middle of that method's gap. A real contact sets another Fermi level, and each eV higher adds the charge × 1 eV, so a negative energy needn't mean that the metal dissolves. A charge is the whole cell's, and needn't be the guest's oxidation state. Its images are corrected by Kumagai and Oba's scheme. Charges from 0 to +2 were tried. A learned potential relaxed over 100 starts in a cell, in its voids and its bonds, and at each charge r²SCAN relaxed the lowest few and some others. In cell 1 r²SCAN also started from low sites found there for Ni and Cu. In cell 2 r²SCAN also started from low sites found there for Rh, Ni and Zn. The guest replaces no atom, so a slow reaction with the film could end lower. A charge has values only if r²SCAN leaves no loose electron, hole or spin in the film in at least half of the cells, though the film's own bonds may take up or give a pair of electrons. A level under 0 or over the gap lies in a band. Two of the film's atoms count as bonded up to 0.33 Å over their covalent radii's sum, unless both are Si, Ge, B or P and they share two or more N, O or C neighbours. A bond is listed as broken or made only if their distance also changes by over 0.5 Å, and a metal's contacts with metals, Si or Ge aren't listed.", "stablest_charge_at_mid-gap": {"r²SCAN": "+2", "r²SCAN+rVV10": "+2", "PBEsol": "+2", "HSE06": "+2", "DD-PBE0": "+2"}, "its_mean_energy_of_solution_eV": {"from_its_crystal": {"r²SCAN": -4.92, "r²SCAN+rVV10": -5.02, "PBEsol": -4.76}, "from_the_free_atom": {"r²SCAN": -8.71, "r²SCAN+rVV10": -8.9, "PBEsol": -8.74, "HSE06": -9.08, "DD-PBE0": -9.25}}, "methods_agree_on": {"the_sign_from_its_crystal": true, "the_sign_from_the_free_atom": true}, "by_charge": {"+2": {"mean_from_its_crystal_eV": {"r²SCAN": -4.92, "r²SCAN+rVV10": -5.02, "PBEsol": -4.76}, "mean_from_the_free_atom_eV": {"r²SCAN": -8.71, "r²SCAN+rVV10": -8.9, "PBEsol": -8.74, "HSE06": -9.08, "DD-PBE0": -9.25}, "r²SCAN_lowest_sites": {"cell 1": {"from_its_crystal_eV": -4.69, "charge_correction_in_that_eV": 0.46, "film's_bonds_changed": {"broken": {"Ga–O": 3}, "made": {"Ga–O": 2}}, "neighbours_Å": "O 1.58, O 1.58, O 1.64", "guest's_Bader_charge_e": 1.76, "cell's_moment_μB": 0, "atoms_within_3.6_Å_of_the_guest_xyz": "O -0.40 0.10 -1.52; O 1.27 0.76 0.57; O -0.33 -1.20 1.08; Ga 1.44 -0.72 1.88; O -1.00 1.61 1.87; Ga 0.86 2.13 1.79; Ga 1.06 -0.19 -2.83; O -1.47 -2.48 -1.00; Ga -1.98 -0.26 -2.45; Ga -0.48 -3.08 0.59; O 2.51 -1.84 0.83; O 1.00 0.62 3.16; O 1.14 -2.10 -2.63"}, "cell 2": {"from_its_crystal_eV": -5.14, "charge_correction_in_that_eV": 0.29, "film's_bonds_changed": {"broken": {"Ga–O": 11}, "made": {"Ga–O": 9}}, "neighbours_Å": "O 1.57, O 1.62, O 1.64, O 1.68", "guest's_Bader_charge_e": 1.76, "cell's_moment_μB": 0, "atoms_within_3.6_Å_of_the_guest_xyz": "O 1.16 1.02 0.29; O -1.12 -0.10 1.16; O -0.44 0.34 -1.54; O 0.43 -1.62 0.01; Ga -1.23 -1.96 0.84; Ga 2.70 0.20 0.78; Ga 1.04 0.41 -2.66; Ga 0.84 2.78 0.05; Ga -2.16 0.56 -2.11; Ga 0.77 -2.66 -1.52; Ga -1.79 0.98 2.50; O 3.24 -0.32 -0.88; O -2.86 -1.15 -1.68; O 1.73 -1.36 -2.76; O 2.79 -1.31 1.79"}}}}, "charges_with_no_value": {"0": "In r²SCAN an electron lies in the film, away from the guest, in most or all of the cells.", "+1": "In r²SCAN an electron lies in the film, away from the guest, in most or all of the cells."}, "run_times": ["the guest's starting places, by geometry alone, 2 runs: 5 s each on 4 vCPUs (AMD EPYC 9755).", "relaxations with a learned potential, and not DFT, 12 runs (106 atoms): 4 to 16 s each on one shared H100.", "relaxations at each charge, in r²SCAN at the searches' cutoff, in our DFT code, 2 runs (106 atoms): 40 to 45 s each on one H100.", "relaxations at each charge, in r²SCAN at the searches' cutoff, in our DFT code, 4 runs (106 atoms): 2 to 337 s each on 4 vCPUs (AMD EPYC 9755).", "single points in r²SCAN, then r²SCAN+rVV10, then PBEsol, with the search for lower states, in our DFT code, 4 runs (105 to 106 atoms): 54 to 108 s each on 8 vCPUs (AMD EPYC, AMD EPYC 9755).", "single points in HSE06, then DD-PBE0, with the search for lower states, in our DFT code, 2 runs (105 atoms): 13 s each on one H200.", "relaxations of the film with the guest taken out, in r²SCAN at the searches' cutoff, in our DFT code, 3 runs (105 atoms): 86 to 340 s each on 4 vCPUs (AMD EPYC 9755).", "single points in r²SCAN, with the search for lower states, in our DFT code, 3 runs (105 atoms): 52 to 108 s each on 8 vCPUs (AMD EPYC 9755).", "single points in HSE06, then DD-PBE0, with the search for lower states, in our DFT code, 2 runs (106 atoms): 16 to 20 s each on one H100.", "the free atom in r²SCAN, in our DFT code (1 atoms): 161 s on 8 vCPUs (AMD EPYC).", "the free atom in r²SCAN+rVV10, in our DFT code (1 atoms): 165 s on 8 vCPUs (AMD EPYC).", "the free atom in PBEsol, in our DFT code (1 atoms): 28 s on 8 vCPUs (AMD EPYC).", "the free atom in HSE06, in our DFT code (1 atoms): 61 s on 8 vCPUs (AMD EPYC).", "the free atom in DD-PBE0, in our DFT code (1 atoms): 47 s on 8 vCPUs (AMD EPYC 9755).", "the guest's own crystal, relaxed in r²SCAN, in our DFT code (2 atoms): 19 s on 8 vCPUs (AMD EPYC).", "the guest's own crystal, relaxed in r²SCAN+rVV10, in our DFT code (2 atoms): 23 s on 8 vCPUs (AMD EPYC).", "the guest's own crystal, relaxed in PBEsol, in our DFT code (2 atoms): 16 s on 8 vCPUs (AMD EPYC)."]}